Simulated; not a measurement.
{"formula": "RuSi4P4", "space_group": "P1", "property": "surface energy and band edges", "of": {"face": "(0 0 1)", "terminations": ["P, with Si at 0.65 Å beneath it as cut", "Si, with P at 0.59 Å beneath it as cut"]}, "method": {"name": "r²SCAN on a slab", "program": "dft"}, "notes": ["The cut breaks 11.4 Si–P (2.26 to 2.32 Å) and 3.8 Ru–P (2.41 Å) bonds per nm², for the two new faces together.", "The slab's two sides differ, so its energy and stress are their means, and any pair of numbers is in the order of the terminations.", "The slab is bare and stoichiometric. A learned potential (PET-OMat) chose its cut.", "The remaining notes are on the crystal's structure and ground state.", "The gap in r²SCAN is typically 20 to 30% too narrow, by our tests."], "caution": "Some of these results are doubtful; see the notes after them.", "values": {"mean_surface_energy_J_per_m2": null, "ionisation_energy_eV": null, "electron_affinity_eV": null}, "structure": {"cell": {"a": 4.952, "b": 5.652, "c": 6.181, "alpha": 85.5, "beta": 68.24, "gamma": 70.65}, "sites": [["Ru", "1a", 0, 0, 0], ["Si", "1a", 0.2375, 0.3455, 0.4333], ["Si", "1a", 0.3599, 0.5967, 0.8812], ["Si", "1a", 0.6713, 0.777, 0.2267], ["Si", "1a", 0.845, 0.974, 0.6902], ["P", "1a", 0.1609, 0.0181, 0.3199], ["P", "1a", 0.3425, 0.2297, 0.7592], ["P", "1a", 0.6209, 0.4132, 0.1237], ["P", "1a", 0.7677, 0.6447, 0.5643]], "relaxed_in": "r²SCAN", "starting_structure": "a calculated one from the Materials Project", "slab": {"atoms": 36, "thickness_A": 22.9, "surface_cell": {"a": 4.95, "b": 5.65, "gamma": 70.7}}}, "ground_state": {"method": "r²SCAN", "program": "dft", "energy_above_hull_meV_per_atom": 0, "magnetic_order": "none"}, "notes_on_the_results": {"notes": ["As cut, the slab has an electric field inside, from a polar cut or from charge that passes between its sides, and it wasn't relaxed. Another termination of this face needn't have one. Such a field tilts a slab's levels, and makes its energy depend on its thickness. So its figures are unreliable, and none is given as a value."], "on_the_method": {"known_error": "None applies, since it gives no value."}}, "run_times": {"this_property": ["The learned potential PET-OMat, first guess at the structure, which DFT may not use (9 atoms): 14 s on 4 vCPUs (AMD EPYC).", "The learned potential PET-OMat, screening and relaxations of candidate slabs, 6 runs (at most 128 atoms): from 60 s (1 face) to 5.1 min (16 faces) on 16 vCPUs (AMD EPYC), summing to 11 min.", "r²SCAN single point, 45 runs: from 7 s (18 atoms, 60 k-points) to 4.2 min (90 atoms, 50 k-points, cell with vacuum) on 16 vCPUs (AMD EPYC), summing to 61 min.", "r²SCAN single point, 10 runs: from 10 s (9 atoms, 108 k-points) to 19 s (18 atoms, 48 k-points) on 4 vCPUs (AMD EPYC), summing to 2.3 min.", "r²SCAN relaxation in a fixed cell, 9 runs (cell with vacuum): from 18 s (27 atoms, 9 k-points, 10 steps) to 3.2 min (90 atoms, 21 k-points, 9 steps) on 16 vCPUs (AMD EPYC), summing to 13 min.", "HSE06 single point with band energies (9 atoms, 75 k-points, bands at 9 k-points): 15 s on 16 vCPUs (AMD EPYC).", "r²SCAN single point with band energies, 2 runs (9 atoms, bands at 1 k-point): 7 s (60 k-points) and 8 s (75 k-points) on 4 vCPUs (AMD EPYC).", "r²SCAN single point with band energies (90 atoms, 50 k-points, bands at 22 k-points, cell with vacuum): 5.4 min on 16 vCPUs (AMD EPYC).", "HSE06 single point, 3 runs (cell with vacuum): from 9.2 min (27 atoms, 16 k-points) to 35 min (54 atoms, 8 k-points) on 16 vCPUs (AMD EPYC), summing to 70 min.", "Together these used 43 vCPU-hours.", "These runs were for 12 cuts of its faces together."]}}